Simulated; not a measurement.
{"material": "amorphous Al₀.₅Ba₀.₅O₀.₇₆N₀.₃₃ on GaN", "family": "amorphous insulators on GaN and silicon carbide", "design": {"channel": "GaN", "host": "Ba", "guest": "Al", "share": 0.5, "nitrogen": 0.3}, "what": "one periodic stack of amorphous Al₀.₅Ba₀.₅O₀.₇₆N₀.₃₃ and GaN(0001), with two interfaces", "formula": "Al28Ba28Ga120H18N140O49", "method": "Quenched from the melt with the learned potential PET-MAD, and partly relaxed in r²SCAN with the channel's inner planes held. The barriers use this stack's line-up, HSE06 edges for the channel, and dielectric-dependent PBE0 edges for the vibrating glass. The channel is two mirrored halves, whose backs are capped with hydrogen and face each other across a gap.", "check_against_measurements": {"summary": "Barriers for holes were compared with 18 photoemission values from three groups, mostly of simple oxides on GaN. A change of insulator within one group's values was 0.63 eV off, against 1.03 eV for predicting no change, but among the metal oxides alone it was hardly better than predicting no change. Barriers for electrons failed the same check (1.6 eV off, no better than no change), and oxynitrides, the interface's own dipole and the other properties are unchecked.", "properties": {"barrier for holes": {"bar": "missed, with an error in a change of 0.63 eV, where 0.5 was allowed and predicting no change gives 1.03", "least_change_taken_as_resolved": "0.65 eV"}}, "failed": {"barrier for electrons": "an error in a change of 1.63 eV, against a bar of 0.50 and 1.60 for predicting no change"}}, "known_limit": "Against 12 measured cases on GaN and SiC, ten of this method's conduction edges were within about 0.8 eV, as often high as low. MgO's was about 3 eV too low, and that of an oxide of Al and Ti 1.5 eV too high. So a change in the barrier for electrons between insulators was no better than predicting none.", "caveats": ["By our own rule, a cell is partly crystallised if its cations' strongest Bragg peak is over half a perfect crystal's. Glassy ones have 0.15 to 0.4 of it, and some lie between.", "The hybrid's gaps of these glasses can miss those of real films by about 2 eV either way. Silica's is 9.9 eV against a measured 8.9 (Afanas'ev and Stesmans, 2000), and MgO's barriers on GaN are 2.3 eV for holes and 0.1 for electrons, against a measured 1.2 and 2.8 (Supardan and colleagues, 2019)."], "against_photoemission": "This very pair wasn't compared. In the check's Al₂O₃ on GaN, the insulator's conduction edge over the channel's valence edge is 0.13 eV above the median of 3 series of measurements (whose values span 0.8 eV), and the barrier for holes is within 0.1 eV of the median of 2 series of measurements (whose values span 0.8 eV). In the check's Al₀.₆₄Ti₀.₃₆O₁.₆₈ on GaN, the insulator's conduction edge over the channel's valence edge is 1.55 eV above one group's measured value, and the barrier for holes is 0.66 eV above one group's measured value. Nitrogen moves the valence edge, and this design may miss by another amount.", "quench_ps": 13.8, "partly_crystallised": false, "strongest_bragg_peak_of_the_cations": 0.175, "barriers_ev": {"electrons": 0.375, "holes": -0.142}, "r2scan_gap_at_one_k_point_ev": 0.002, "largest_force_left_ev_angstrom": 0.486, "structure_from_learned_potential": {"lattice_angstrom": [[9.567, 5.524, 0.0], [-9.567, 5.524, 0.0], [0.0, 0.0, 52.073]], "sites_fractional": [["Ga", 0.9986, 0.5039, 0.5255], ["Ga", 0.1663, 0.8395, 0.5399], ["Ga", 0.9929, 0.9999, 0.5369], ["Ga", 0.1652, 0.3347, 0.5298], ["Ga", 0.3335, 0.6711, 0.5399], ["Ga", 0.3279, 0.168, 0.5356], ["Ga", 0.5068, 0.4991, 0.5424], ["Ga", 0.6671, 0.8376, 0.5372], ["Ga", 0.5036, 0.0036, 0.5384], ["Ga", 0.6764, 0.3381, 0.5429], ["Ga", 0.8326, 0.6763, 0.5447], ["Ga", 0.8397, 0.1733, 0.5419], ["N", 0.1692, 0.6724, 0.5264], ["N", 0.3337, 0.0021, 0.526], ["N", 0.1592, 0.1657, 0.524], ["N", 0.3369, 0.5025, 0.5292], ["N", 0.4971, 0.8327, 0.5262], ["N", 0.503, 0.3342, 0.528], ["N", 0.666, 0.6668, 0.5279], ["N", 0.8322, 0.0054, 0.5255], ["N", 0.6728, 0.1715, 0.5279], ["N", 0.8328, 0.5076, 0.5267], ["N", 0.9979, 0.8341, 0.5272], ["N", 0.9995, 0.3364, 0.5243], ["Ga", 0.172, 0.6726, 0.4876], ["Ga", 0.3339, 0.9999, 0.4887], ["Ga", 0.1655, 0.1636, 0.4868], ["Ga", 0.338, 0.5036, 0.4887], ["Ga", 0.5009, 0.8345, 0.4888], ["Ga", 0.5016, 0.3343, 0.4898], ["Ga", 0.6675, 0.6668, 0.49], ["Ga", 0.833, 0.0008, 0.4886], ["Ga", 0.6678, 0.168, 0.4901], ["Ga", 0.8263, 0.5009, 0.4884], ["Ga", 0.9986, 0.8317, 0.4896], ["Ga", 0.9972, 0.3293, 0.4862], ["N", 0.0, 0.5, 0.4766], ["N", 0.1667, 0.8333, 0.4766], ["N", 0.0, 0.0, 0.4766], ["N", 0.1667, 0.3333, 0.4766], ["N", 0.3333, 0.6667, 0.4766], ["N", 0.3333, 0.1667, 0.4766], ["N", 0.5, 0.5, 0.4766], ["N", 0.6667, 0.8333, 0.4766], ["N", 0.5, 0.0, 0.4766], ["N", 0.6667, 0.3333, 0.4766], ["N", 0.8333, 0.6667, 0.4766], ["N", 0.8333, 0.1667, 0.4766], ["Ga", 0.0, 0.5, 0.4391], ["Ga", 0.1667, 0.8333, 0.4391], ["Ga", 0.0, 0.0, 0.4391], ["Ga", 0.1667, 0.3333, 0.4391], ["Ga", 0.3333, 0.6667, 0.4391], ["Ga", 0.3333, 0.1667, 0.4391], ["Ga", 0.5, 0.5, 0.4391], ["Ga", 0.6667, 0.8333, 0.4391], ["Ga", 0.5, 0.0, 0.4391], ["Ga", 0.6667, 0.3333, 0.4391], ["Ga", 0.8333, 0.6667, 0.4391], ["Ga", 0.8333, 0.1667, 0.4391], ["N", 0.1667, 0.6667, 0.4268], ["N", 0.3333, 1.0, 0.4268], ["N", 0.1667, 0.1667, 0.4268], ["N", 0.3333, 0.5, 0.4268], ["N", 0.5, 0.8333, 0.4268], ["N", 0.5, 0.3333, 0.4268], ["N", 0.6667, 0.6667, 0.4268], ["N", 0.8333, 1.0, 0.4268], ["N", 0.6667, 0.1667, 0.4268], ["N", 0.8333, 0.5, 0.4268], ["N", 0.0, 0.8333, 0.4268], ["N", 1.0, 0.3333, 0.4268], ["Ga", 0.1667, 0.6667, 0.3892], ["Ga", 0.3333, 1.0, 0.3892], ["Ga", 0.1667, 0.1667, 0.3892], ["Ga", 0.3333, 0.5, 0.3892], ["Ga", 0.5, 0.8333, 0.3892], ["Ga", 0.5, 0.3333, 0.3892], ["Ga", 0.6667, 0.6667, 0.3892], ["Ga", 0.8333, 1.0, 0.3892], ["Ga", 0.6667, 0.1667, 0.3892], ["Ga", 0.8333, 0.5, 0.3892], ["Ga", 0.0, 0.8333, 0.3892], ["Ga", 1.0, 0.3333, 0.3892], ["N", 0.0, 0.5, 0.3769], ["N", 0.1667, 0.8333, 0.3769], ["N", 0.0, 0.0, 0.3769], ["N", 0.1667, 0.3333, 0.3769], ["N", 0.3333, 0.6667, 0.3769], ["N", 0.3333, 0.1667, 0.3769], ["N", 0.5, 0.5, 0.3769], ["N", 0.6667, 0.8333, 0.3769], ["N", 0.5, 0.0, 0.3769], ["N", 0.6667, 0.3333, 0.3769], ["N", 0.8333, 0.6667, 0.3769], ["N", 0.8333, 0.1667, 0.3769], ["Ga", 0.0, 0.5, 0.3393], ["Ga", 0.1667, 0.8333, 0.3393], ["Ga", 0.0, 0.0, 0.3393], ["Ga", 0.1667, 0.3333, 0.3393], ["Ga", 0.3333, 0.6667, 0.3393], ["Ga", 0.3333, 0.1667, 0.3393], ["Ga", 0.5, 0.5, 0.3393], ["Ga", 0.6667, 0.8333, 0.3393], ["Ga", 0.5, 0.0, 0.3393], ["Ga", 0.6667, 0.3333, 0.3393], ["Ga", 0.8333, 0.6667, 0.3393], ["Ga", 0.8333, 0.1667, 0.3393], ["N", 0.1667, 0.6667, 0.327], ["N", 0.3333, 1.0, 0.327], ["N", 0.1667, 0.1667, 0.327], ["N", 0.3333, 0.5, 0.327], ["N", 0.5, 0.8333, 0.327], ["N", 0.5, 0.3333, 0.327], ["N", 0.6667, 0.6667, 0.327], ["N", 0.8333, 1.0, 0.327], ["N", 0.6667, 0.1667, 0.327], ["N", 0.8333, 0.5, 0.327], ["N", 0.0, 0.8333, 0.327], ["N", 1.0, 0.3333, 0.327], ["H", 0.3333, 1.0, 0.3074], ["H", 0.1667, 0.1667, 0.3074], ["H", 0.3333, 0.5, 0.3074], ["H", 0.5, 0.8333, 0.3074], ["H", 0.6667, 0.6667, 0.3074], ["H", 0.6667, 0.1667, 0.3074], ["H", 0.8333, 0.5, 0.3074], ["H", 0.0, 0.8333, 0.3074], ["H", 1.0, 0.3333, 0.3074], ["Ga", 0.999, 0.4981, 0.0018], ["Ga", 0.1674, 0.8325, 0.0066], ["Ga", 0.9943, 0.9964, 0.0013], ["Ga", 0.162, 0.3312, 0.0008], ["Ga", 0.3342, 0.6668, 0.9984], ["Ga", 0.3261, 0.1676, 0.9954], ["Ga", 0.4974, 0.4957, 0.0101], ["Ga", 0.6617, 0.8339, 0.0002], ["Ga", 0.5001, 0.9979, 0.9973], ["Ga", 0.6606, 0.3224, 0.9984], ["Ga", 0.8267, 0.661, 0.9996], ["Ga", 0.8321, 0.1657, 0.0016], ["N", 0.1689, 0.6664, 0.0133], ["N", 0.3339, 0.0029, 0.0108], ["N", 0.1627, 0.1641, 0.0115], ["N", 0.3293, 0.4973, 0.0127], ["N", 0.4966, 0.8326, 0.0119], ["N", 0.4976, 0.3275, 0.0119], ["N", 0.6641, 0.6672, 0.0129], ["N", 0.8284, 0.9942, 0.0134], ["N", 0.6612, 0.1618, 0.0126], ["N", 0.826, 0.4942, 0.0108], ["N", 0.996, 0.8284, 0.0118], ["N", 0.0002, 0.3338, 0.0139], ["Ga", 0.1674, 0.6654, 0.0509], ["Ga", 0.3363, 0.0027, 0.0496], ["Ga", 0.1671, 0.1667, 0.0495], ["Ga", 0.3297, 0.4999, 0.0511], ["Ga", 0.4996, 0.834, 0.0495], ["Ga", 0.5001, 0.3288, 0.0505], ["Ga", 0.6691, 0.67, 0.0511], ["Ga", 0.8325, 0.9997, 0.0505], ["Ga", 0.6659, 0.1657, 0.0498], ["Ga", 0.8317, 0.4984, 0.0494], ["Ga", 0.9986, 0.8331, 0.0506], ["Ga", 0.9998, 0.3328, 0.0507], ["N", 0.0, 0.5, 0.0622], ["N", 0.1667, 0.8333, 0.0622], ["N", 0.0, 0.0, 0.0622], ["N", 0.1667, 0.3333, 0.0622], ["N", 0.3333, 0.6667, 0.0622], ["N", 0.3333, 0.1667, 0.0622], ["N", 0.5, 0.5, 0.0622], ["N", 0.6667, 0.8333, 0.0622], ["N", 0.5, 0.0, 0.0622], ["N", 0.6667, 0.3333, 0.0622], ["N", 0.8333, 0.6667, 0.0622], ["N", 0.8333, 0.1667, 0.0622], ["Ga", 0.0, 0.5, 0.0998], ["Ga", 0.1667, 0.8333, 0.0998], ["Ga", 0.0, 0.0, 0.0998], ["Ga", 0.1667, 0.3333, 0.0998], ["Ga", 0.3333, 0.6667, 0.0998], ["Ga", 0.3333, 0.1667, 0.0998], ["Ga", 0.5, 0.5, 0.0998], ["Ga", 0.6667, 0.8333, 0.0998], ["Ga", 0.5, 0.0, 0.0998], ["Ga", 0.6667, 0.3333, 0.0998], ["Ga", 0.8333, 0.6667, 0.0998], ["Ga", 0.8333, 0.1667, 0.0998], ["N", 0.1667, 0.6667, 0.112], ["N", 0.3333, 1.0, 0.112], ["N", 0.1667, 0.1667, 0.112], ["N", 0.3333, 0.5, 0.112], ["N", 0.5, 0.8333, 0.112], ["N", 0.5, 0.3333, 0.112], ["N", 0.6667, 0.6667, 0.112], ["N", 0.8333, 1.0, 0.112], ["N", 0.6667, 0.1667, 0.112], ["N", 0.8333, 0.5, 0.112], ["N", 0.0, 0.8333, 0.112], ["N", 1.0, 0.3333, 0.112], ["Ga", 0.1667, 0.6667, 0.1496], ["Ga", 0.3333, 1.0, 0.1496], ["Ga", 0.1667, 0.1667, 0.1496], ["Ga", 0.3333, 0.5, 0.1496], ["Ga", 0.5, 0.8333, 0.1496], ["Ga", 0.5, 0.3333, 0.1496], ["Ga", 0.6667, 0.6667, 0.1496], ["Ga", 0.8333, 1.0, 0.1496], ["Ga", 0.6667, 0.1667, 0.1496], ["Ga", 0.8333, 0.5, 0.1496], ["Ga", 0.0, 0.8333, 0.1496], ["Ga", 1.0, 0.3333, 0.1496], ["N", 0.0, 0.5, 0.1619], ["N", 0.1667, 0.8333, 0.1619], ["N", 0.0, 0.0, 0.1619], ["N", 0.1667, 0.3333, 0.1619], ["N", 0.3333, 0.6667, 0.1619], ["N", 0.3333, 0.1667, 0.1619], ["N", 0.5, 0.5, 0.1619], ["N", 0.6667, 0.8333, 0.1619], ["N", 0.5, 0.0, 0.1619], ["N", 0.6667, 0.3333, 0.1619], ["N", 0.8333, 0.6667, 0.1619], ["N", 0.8333, 0.1667, 0.1619], ["Ga", 0.0, 0.5, 0.1995], ["Ga", 0.1667, 0.8333, 0.1995], ["Ga", 0.0, 0.0, 0.1995], ["Ga", 0.1667, 0.3333, 0.1995], ["Ga", 0.3333, 0.6667, 0.1995], ["Ga", 0.3333, 0.1667, 0.1995], ["Ga", 0.5, 0.5, 0.1995], ["Ga", 0.6667, 0.8333, 0.1995], ["Ga", 0.5, 0.0, 0.1995], ["Ga", 0.6667, 0.3333, 0.1995], ["Ga", 0.8333, 0.6667, 0.1995], ["Ga", 0.8333, 0.1667, 0.1995], ["N", 0.1667, 0.6667, 0.2118], ["N", 0.3333, 1.0, 0.2118], ["N", 0.1667, 0.1667, 0.2118], ["N", 0.3333, 0.5, 0.2118], ["N", 0.5, 0.8333, 0.2118], ["N", 0.5, 0.3333, 0.2118], ["N", 0.6667, 0.6667, 0.2118], ["N", 0.8333, 1.0, 0.2118], ["N", 0.6667, 0.1667, 0.2118], ["N", 0.8333, 0.5, 0.2118], ["N", 0.0, 0.8333, 0.2118], ["N", 1.0, 0.3333, 0.2118], ["H", 0.3333, 1.0, 0.2314], ["H", 0.1667, 0.1667, 0.2314], ["H", 0.3333, 0.5, 0.2314], ["H", 0.5, 0.8333, 0.2314], ["H", 0.6667, 0.6667, 0.2314], ["H", 0.6667, 0.1667, 0.2314], ["H", 0.8333, 0.5, 0.2314], ["H", 0.0, 0.8333, 0.2314], ["H", 1.0, 0.3333, 0.2314], ["Ba", 0.9916, 0.5517, 0.5822], ["N", 0.4916, 0.8099, 0.7241], ["O", 0.9864, 0.3108, 0.8797], ["Ba", 0.4534, 0.8745, 0.832], ["Ba", 0.5332, 0.7116, 0.6038], ["O", 0.2717, 0.8441, 0.7095], ["O", 0.9279, 0.0859, 0.7103], ["Ba", 0.0296, 0.3944, 0.7849], ["O", 0.6511, 0.817, 0.9628], ["Ba", 0.4017, 0.6342, 0.7694], ["Ba", 0.868, 0.4957, 0.9335], ["Al", 0.3318, 0.8457, 0.5865], ["N", 0.3517, 0.8481, 0.7868], ["N", 0.4835, 0.7892, 0.9125], ["Al", 0.7479, 0.5521, 0.6634], ["O", 0.6409, 0.3157, 0.8744], ["Al", 0.4089, 0.9753, 0.6467], ["N", 0.1909, 0.7753, 0.8445], ["Al", 0.6789, 0.5033, 0.5922], ["O", 0.116, 0.496, 0.9216], ["O", 0.4805, 0.9102, 0.6694], ["O", 0.9154, 0.5296, 0.7651], ["Ba", 0.4956, 0.5704, 0.7001], ["Al", 0.3871, 0.7905, 0.6942], ["O", 0.061, 0.066, 0.6637], ["Al", 0.0874, 0.488, 0.889], ["N", 0.6266, 0.3836, 0.6819], ["Ba", 0.0882, 0.3047, 0.6761], ["O", 0.0673, 0.9847, 0.7968], ["O", 0.8331, 0.8135, 0.9199], ["Al", 0.4167, 0.6379, 0.8882], ["O", 0.0068, 0.1925, 0.8177], ["Al", 0.9248, 0.9693, 0.9026], ["O", 0.1619, 0.0534, 0.615], ["Ba", 0.9371, 0.9439, 0.8431], ["Al", 0.2095, 0.092, 0.6469], ["O", 0.1486, 0.335, 0.9633], ["Ba", 0.7915, 0.2451, 0.6174], ["N", 0.2044, 0.1447, 0.7337], ["Al", 0.5353, 0.3223, 0.6499], ["N", 0.2782, 0.8037, 0.7659], ["N", 0.6625, 0.4824, 0.63], ["N", 0.1614, 0.3819, 0.737], ["Al", 0.99, 0.164, 0.9548], ["O", 0.5533, 0.7508, 0.8653], ["O", 0.4649, 0.4505, 0.7455], ["Al", 0.0606, 0.1357, 0.79], ["O", 0.9042, 0.5432, 0.6726], ["O", 0.2628, 0.5609, 0.8137], ["N", 0.903, 0.1918, 0.576], ["Al", 0.1452, 0.9965, 0.5832], ["O", 0.0769, 0.9983, 0.8868], ["Al", 0.8383, 0.0096, 0.585], ["O", 0.9837, 0.9847, 0.5743], ["O", 0.6865, 0.8689, 0.5718], ["Ba", 0.0358, 0.734, 0.796], ["O", 0.9641, 0.9915, 0.9651], ["Ba", 0.0743, 0.5603, 0.7241], ["Ba", 0.2657, 0.8513, 0.8949], ["Al", 0.1674, 0.5101, 0.953], ["O", 0.2389, 0.2793, 0.7836], ["O", 0.0315, 0.5237, 0.9676], ["Ba", 0.316, 0.0817, 0.7767], ["O", 0.5233, 0.1562, 0.6416], ["Ba", 0.2612, 0.2151, 0.9139], ["Ba", 0.7278, 0.0788, 0.7359], ["Al", 0.6999, 0.1531, 0.9497], ["N", 0.7405, 0.203, 0.9159], ["O", 0.2917, 0.6166, 0.6825], ["N", 0.2483, 0.5675, 0.87], ["N", 0.1729, 0.849, 0.5771], ["Al", 0.3892, 0.8917, 0.7365], ["O", 0.8258, 0.2423, 0.6681], ["Al", 0.5923, 0.1709, 0.8949], ["Ba", 0.6808, 0.5644, 0.8766], ["Ba", 0.8025, 0.2662, 0.8469], ["O", 0.0671, 0.4276, 0.6239], ["O", 0.438, 0.4952, 0.8991], ["O", 0.3179, 0.6828, 0.576], ["Ba", 0.6846, 0.4073, 0.7448], ["O", 0.8221, 0.3434, 0.7169], ["Ba", 0.0236, 0.9081, 0.7006], ["Al", 0.789, 0.3606, 0.6843], ["O", 0.9899, 0.5815, 0.8852], ["Al", 0.6148, 0.902, 0.8871], ["O", 0.5491, 0.0175, 0.8749], ["O", 0.0007, 0.509, 0.8334], ["Al", 0.1897, 0.6077, 0.8393], ["N", 0.8057, 0.0059, 0.8834], ["O", 0.9873, 0.1355, 0.9214], ["O", 0.4434, 0.1248, 0.9147], ["Al", 0.2861, 0.3246, 0.749], ["O", 0.2671, 0.157, 0.5691], ["N", 0.8313, 0.6675, 0.5814], ["Ba", 0.4946, 0.5349, 0.9471], ["O", 0.3511, 0.2653, 0.6522], ["O", 0.4864, 0.0757, 0.7417], ["Al", 0.0041, 0.6502, 0.8537], ["Al", 0.8173, 0.8297, 0.9526], ["O", 0.802, 0.6726, 0.9647], ["O", 0.7639, 0.7145, 0.6726], ["Al", 0.0518, 0.1789, 0.7347], ["Ba", 0.1613, 0.3042, 0.5962], ["O", 0.2539, 0.9683, 0.6591], ["Ba", 0.4666, 0.1836, 0.5941], ["N", 0.3436, 0.6534, 0.9623], ["N", 0.8461, 0.1734, 0.9666], ["N", 0.3367, 0.1854, 0.9601], ["Ba", 0.1475, 0.6442, 0.6473], ["O", 0.9521, 0.1327, 0.7644], ["O", 0.4845, 0.9862, 0.5736], ["N", 0.7057, 0.3621, 0.5786], ["O", 0.3633, 0.861, 0.6201], ["N", 0.5129, 0.9988, 0.9593], ["Al", 0.4871, 0.8214, 0.9473], ["Al", 0.4599, 0.1362, 0.9492], ["Ba", 0.9049, 0.8125, 0.6225], ["Ba", 0.3939, 0.1421, 0.7008], ["O", 0.7975, 0.9717, 0.6185], ["O", 0.876, 0.6864, 0.8437], ["Ba", 0.2277, 0.3501, 0.8424], ["Al", 0.8736, 0.174, 0.9011], ["O", 0.6408, 0.2794, 0.9616], ["Ba", 0.7552, 0.9794, 0.6675], ["O", 0.5149, 0.4912, 0.5789]]}, "structure_after_r2scan": {"lattice_angstrom": [[9.567, 5.524, 0.0], [-9.567, 5.524, 0.0], [0.0, 0.0, 52.073]], "sites_fractional": [["Ga", 0.9985, 0.5021, 0.5257], ["Ga", 0.1676, 0.8386, 0.5393], ["Ga", 0.9961, 0.0024, 0.5372], ["Ga", 0.165, 0.3362, 0.5391], ["Ga", 0.3358, 0.6696, 0.5394], ["Ga", 0.326, 0.1682, 0.5357], ["Ga", 0.506, 0.4996, 0.5422], ["Ga", 0.6675, 0.837, 0.5374], ["Ga", 0.5039, 0.0044, 0.5382], ["Ga", 0.6774, 0.3389, 0.5425], ["Ga", 0.8354, 0.6758, 0.5445], ["Ga", 0.84, 0.1735, 0.542], ["N", 0.1697, 0.6714, 0.5261], ["N", 0.3345, 0.0028, 0.5257], ["N", 0.1599, 0.1686, 0.5245], ["N", 0.3409, 0.5051, 0.528], ["N", 0.4991, 0.8348, 0.5261], ["N", 0.503, 0.3338, 0.5279], ["N", 0.6684, 0.6676, 0.5279], ["N", 0.8328, 0.0045, 0.5258], ["N", 0.6728, 0.1715, 0.5276], ["N", 0.8338, 0.5088, 0.5262], ["N", 0.9992, 0.8351, 0.5271], ["N", 0.9996, 0.3355, 0.5248], ["Ga", 0.172, 0.6722, 0.4879], ["Ga", 0.334, 0.0005, 0.4888], ["Ga", 0.1652, 0.1665, 0.488], ["Ga", 0.3352, 0.5003, 0.4899], ["Ga", 0.5006, 0.834, 0.489], ["Ga", 0.5012, 0.3343, 0.49], ["Ga", 0.6668, 0.6663, 0.4903], ["Ga", 0.8333, 0.0009, 0.4889], ["Ga", 0.6684, 0.168, 0.4902], ["Ga", 0.8269, 0.501, 0.4886], ["Ga", 0.9988, 0.8325, 0.4897], ["Ga", 0.9997, 0.3283, 0.4876], ["N", 0.0, 0.5, 0.4766], ["N", 0.1667, 0.8333, 0.4766], ["N", 0.0, 0.0, 0.4766], ["N", 0.1667, 0.3333, 0.4766], ["N", 0.3333, 0.6667, 0.4766], ["N", 0.3333, 0.1667, 0.4766], ["N", 0.5, 0.5, 0.4766], ["N", 0.6667, 0.8333, 0.4766], ["N", 0.5, 0.0, 0.4766], ["N", 0.6667, 0.3333, 0.4766], ["N", 0.8333, 0.6667, 0.4766], ["N", 0.8333, 0.1667, 0.4766], ["Ga", 0.0, 0.5, 0.4391], ["Ga", 0.1667, 0.8333, 0.4391], ["Ga", 0.0, 0.0, 0.4391], ["Ga", 0.1667, 0.3333, 0.4391], ["Ga", 0.3333, 0.6667, 0.4391], ["Ga", 0.3333, 0.1667, 0.4391], ["Ga", 0.5, 0.5, 0.4391], ["Ga", 0.6667, 0.8333, 0.4391], ["Ga", 0.5, 0.0, 0.4391], ["Ga", 0.6667, 0.3333, 0.4391], ["Ga", 0.8333, 0.6667, 0.4391], ["Ga", 0.8333, 0.1667, 0.4391], ["N", 0.1667, 0.6667, 0.4268], ["N", 0.3333, 1.0, 0.4268], ["N", 0.1667, 0.1667, 0.4268], ["N", 0.3333, 0.5, 0.4268], ["N", 0.5, 0.8333, 0.4268], ["N", 0.5, 0.3333, 0.4268], ["N", 0.6667, 0.6667, 0.4268], ["N", 0.8333, 1.0, 0.4268], ["N", 0.6667, 0.1667, 0.4268], ["N", 0.8333, 0.5, 0.4268], ["N", 0.0, 0.8333, 0.4268], ["N", 1.0, 0.3333, 0.4268], ["Ga", 0.1667, 0.6667, 0.3892], ["Ga", 0.3333, 1.0, 0.3892], ["Ga", 0.1667, 0.1667, 0.3892], ["Ga", 0.3333, 0.5, 0.3892], ["Ga", 0.5, 0.8333, 0.3892], ["Ga", 0.5, 0.3333, 0.3892], ["Ga", 0.6667, 0.6667, 0.3892], ["Ga", 0.8333, 1.0, 0.3892], ["Ga", 0.6667, 0.1667, 0.3892], ["Ga", 0.8333, 0.5, 0.3892], ["Ga", 0.0, 0.8333, 0.3892], ["Ga", 1.0, 0.3333, 0.3892], ["N", 0.0, 0.5, 0.3769], ["N", 0.1667, 0.8333, 0.3769], ["N", 0.0, 0.0, 0.3769], ["N", 0.1667, 0.3333, 0.3769], ["N", 0.3333, 0.6667, 0.3769], ["N", 0.3333, 0.1667, 0.3769], ["N", 0.5, 0.5, 0.3769], ["N", 0.6667, 0.8333, 0.3769], ["N", 0.5, 0.0, 0.3769], ["N", 0.6667, 0.3333, 0.3769], ["N", 0.8333, 0.6667, 0.3769], ["N", 0.8333, 0.1667, 0.3769], ["Ga", 0.0, 0.5, 0.3393], ["Ga", 0.1667, 0.8333, 0.3393], ["Ga", 0.0, 0.0, 0.3393], ["Ga", 0.1667, 0.3333, 0.3393], ["Ga", 0.3333, 0.6667, 0.3393], ["Ga", 0.3333, 0.1667, 0.3393], ["Ga", 0.5, 0.5, 0.3393], ["Ga", 0.6667, 0.8333, 0.3393], ["Ga", 0.5, 0.0, 0.3393], ["Ga", 0.6667, 0.3333, 0.3393], ["Ga", 0.8333, 0.6667, 0.3393], ["Ga", 0.8333, 0.1667, 0.3393], ["N", 0.1667, 0.6667, 0.327], ["N", 0.3333, 1.0, 0.327], ["N", 0.1667, 0.1667, 0.327], ["N", 0.3333, 0.5, 0.327], ["N", 0.5, 0.8333, 0.327], ["N", 0.5, 0.3333, 0.327], ["N", 0.6667, 0.6667, 0.327], ["N", 0.8333, 1.0, 0.327], ["N", 0.6667, 0.1667, 0.327], ["N", 0.8333, 0.5, 0.327], ["N", 0.0, 0.8333, 0.327], ["N", 1.0, 0.3333, 0.327], ["H", 0.3333, 1.0, 0.3074], ["H", 0.1667, 0.1667, 0.3074], ["H", 0.3333, 0.5, 0.3074], ["H", 0.5, 0.8333, 0.3074], ["H", 0.6667, 0.6667, 0.3074], ["H", 0.6667, 0.1667, 0.3074], ["H", 0.8333, 0.5, 0.3074], ["H", 0.0, 0.8333, 0.3074], ["H", 1.0, 0.3333, 0.3074], ["Ga", 0.0027, 0.4974, 0.0011], ["Ga", 0.1692, 0.8317, 0.0073], ["Ga", 0.9985, 0.9981, 0.002], ["Ga", 0.1669, 0.3327, 0.0009], ["Ga", 0.3393, 0.6641, 0.9984], ["Ga", 0.3292, 0.1654, 0.9955], ["Ga", 0.4968, 0.4935, 0.0002], ["Ga", 0.6657, 0.8312, 0.0003], ["Ga", 0.5027, 0.9953, 0.9972], ["Ga", 0.6591, 0.3206, 0.998], ["Ga", 0.8269, 0.6596, 0.9999], ["Ga", 0.8347, 0.1662, 0.0015], ["N", 0.1715, 0.6664, 0.013], ["N", 0.3364, 0.9993, 0.0111], ["N", 0.1661, 0.1647, 0.0119], ["N", 0.3307, 0.4966, 0.0132], ["N", 0.5007, 0.832, 0.012], ["N", 0.4977, 0.3247, 0.0119], ["N", 0.6661, 0.6654, 0.013], ["N", 0.8314, 0.9952, 0.0135], ["N", 0.6633, 0.1608, 0.0124], ["N", 0.8291, 0.4926, 0.0105], ["N", 0.9994, 0.829, 0.012], ["N", 0.0024, 0.3335, 0.0139], ["Ga", 0.168, 0.6647, 0.0506], ["Ga", 0.3375, 0.0037, 0.0495], ["Ga", 0.1681, 0.1676, 0.0495], ["Ga", 0.3331, 0.4997, 0.0501], ["Ga", 0.5002, 0.8337, 0.0494], ["Ga", 0.5001, 0.3324, 0.0492], ["Ga", 0.6658, 0.6665, 0.0501], ["Ga", 0.8322, 0.9993, 0.0503], ["Ga", 0.6657, 0.166, 0.0495], ["Ga", 0.8315, 0.4977, 0.0491], ["Ga", 0.998, 0.8326, 0.0506], ["Ga", 0.0007, 0.3331, 0.0505], ["N", 0.0, 0.5, 0.0622], ["N", 0.1667, 0.8333, 0.0622], ["N", 0.0, 0.0, 0.0622], ["N", 0.1667, 0.3333, 0.0622], ["N", 0.3333, 0.6667, 0.0622], ["N", 0.3333, 0.1667, 0.0622], ["N", 0.5, 0.5, 0.0622], ["N", 0.6667, 0.8333, 0.0622], ["N", 0.5, 0.0, 0.0622], ["N", 0.6667, 0.3333, 0.0622], ["N", 0.8333, 0.6667, 0.0622], ["N", 0.8333, 0.1667, 0.0622], ["Ga", 0.0, 0.5, 0.0998], ["Ga", 0.1667, 0.8333, 0.0998], ["Ga", 0.0, 0.0, 0.0998], ["Ga", 0.1667, 0.3333, 0.0998], ["Ga", 0.3333, 0.6667, 0.0998], ["Ga", 0.3333, 0.1667, 0.0998], ["Ga", 0.5, 0.5, 0.0998], ["Ga", 0.6667, 0.8333, 0.0998], ["Ga", 0.5, 0.0, 0.0998], ["Ga", 0.6667, 0.3333, 0.0998], ["Ga", 0.8333, 0.6667, 0.0998], ["Ga", 0.8333, 0.1667, 0.0998], ["N", 0.1667, 0.6667, 0.112], ["N", 0.3333, 1.0, 0.112], ["N", 0.1667, 0.1667, 0.112], ["N", 0.3333, 0.5, 0.112], ["N", 0.5, 0.8333, 0.112], ["N", 0.5, 0.3333, 0.112], ["N", 0.6667, 0.6667, 0.112], ["N", 0.8333, 1.0, 0.112], ["N", 0.6667, 0.1667, 0.112], ["N", 0.8333, 0.5, 0.112], ["N", 0.0, 0.8333, 0.112], ["N", 1.0, 0.3333, 0.112], ["Ga", 0.1667, 0.6667, 0.1496], ["Ga", 0.3333, 1.0, 0.1496], ["Ga", 0.1667, 0.1667, 0.1496], ["Ga", 0.3333, 0.5, 0.1496], ["Ga", 0.5, 0.8333, 0.1496], ["Ga", 0.5, 0.3333, 0.1496], ["Ga", 0.6667, 0.6667, 0.1496], ["Ga", 0.8333, 1.0, 0.1496], ["Ga", 0.6667, 0.1667, 0.1496], ["Ga", 0.8333, 0.5, 0.1496], ["Ga", 0.0, 0.8333, 0.1496], ["Ga", 1.0, 0.3333, 0.1496], ["N", 0.0, 0.5, 0.1619], ["N", 0.1667, 0.8333, 0.1619], ["N", 0.0, 0.0, 0.1619], ["N", 0.1667, 0.3333, 0.1619], ["N", 0.3333, 0.6667, 0.1619], ["N", 0.3333, 0.1667, 0.1619], ["N", 0.5, 0.5, 0.1619], ["N", 0.6667, 0.8333, 0.1619], ["N", 0.5, 0.0, 0.1619], ["N", 0.6667, 0.3333, 0.1619], ["N", 0.8333, 0.6667, 0.1619], ["N", 0.8333, 0.1667, 0.1619], ["Ga", 0.0, 0.5, 0.1995], ["Ga", 0.1667, 0.8333, 0.1995], ["Ga", 0.0, 0.0, 0.1995], ["Ga", 0.1667, 0.3333, 0.1995], ["Ga", 0.3333, 0.6667, 0.1995], ["Ga", 0.3333, 0.1667, 0.1995], ["Ga", 0.5, 0.5, 0.1995], ["Ga", 0.6667, 0.8333, 0.1995], ["Ga", 0.5, 0.0, 0.1995], ["Ga", 0.6667, 0.3333, 0.1995], ["Ga", 0.8333, 0.6667, 0.1995], ["Ga", 0.8333, 0.1667, 0.1995], ["N", 0.1667, 0.6667, 0.2118], ["N", 0.3333, 1.0, 0.2118], ["N", 0.1667, 0.1667, 0.2118], ["N", 0.3333, 0.5, 0.2118], ["N", 0.5, 0.8333, 0.2118], ["N", 0.5, 0.3333, 0.2118], ["N", 0.6667, 0.6667, 0.2118], ["N", 0.8333, 1.0, 0.2118], ["N", 0.6667, 0.1667, 0.2118], ["N", 0.8333, 0.5, 0.2118], ["N", 0.0, 0.8333, 0.2118], ["N", 1.0, 0.3333, 0.2118], ["H", 0.3333, 1.0, 0.2314], ["H", 0.1667, 0.1667, 0.2314], ["H", 0.3333, 0.5, 0.2314], ["H", 0.5, 0.8333, 0.2314], ["H", 0.6667, 0.6667, 0.2314], ["H", 0.6667, 0.1667, 0.2314], ["H", 0.8333, 0.5, 0.2314], ["H", 0.0, 0.8333, 0.2314], ["H", 1.0, 0.3333, 0.2314], ["Ba", 0.0049, 0.5481, 0.583], ["N", 0.5182, 0.8141, 0.7216], ["O", 0.9877, 0.3078, 0.8811], ["Ba", 0.4731, 0.8762, 0.8307], ["Ba", 0.5282, 0.7055, 0.6045], ["O", 0.2897, 0.838, 0.7083], ["O", 0.9499, 0.0882, 0.712], ["Ba", 0.0513, 0.3941, 0.7849], ["O", 0.6656, 0.8257, 0.9632], ["Ba", 0.4328, 0.656, 0.7692], ["Ba", 0.8773, 0.4826, 0.9326], ["Al", 0.335, 0.8479, 0.5859], ["N", 0.3881, 0.8606, 0.786], ["N", 0.5003, 0.7766, 0.9128], ["Al", 0.7614, 0.5506, 0.6633], ["O", 0.6528, 0.3053, 0.8727], ["Al", 0.4182, 0.9743, 0.6463], ["N", 0.2023, 0.7716, 0.8447], ["Al", 0.687, 0.5051, 0.5916], ["O", 0.1311, 0.4922, 0.9214], ["O", 0.4889, 0.9002, 0.6669], ["O", 0.9447, 0.5382, 0.7652], ["Ba", 0.514, 0.5688, 0.7007], ["Al", 0.4044, 0.7851, 0.6928], ["O", 0.0745, 0.0717, 0.6635], ["Al", 0.0993, 0.4836, 0.8888], ["N", 0.6394, 0.3826, 0.6812], ["Ba", 0.0994, 0.3038, 0.6794], ["O", 0.1007, 0.9911, 0.799], ["O", 0.8368, 0.8135, 0.9208], ["Al", 0.4274, 0.632, 0.8866], ["O", 0.0431, 0.1989, 0.8196], ["Al", 0.9341, 0.9664, 0.903], ["O", 0.1654, 0.0414, 0.6153], ["Ba", 0.9685, 0.9471, 0.8437], ["Al", 0.22, 0.091, 0.6468], ["O", 0.1523, 0.332, 0.9637], ["Ba", 0.7962, 0.2475, 0.6185], ["N", 0.2303, 0.1538, 0.734], ["Al", 0.5477, 0.3224, 0.6496], ["N", 0.3112, 0.8165, 0.7642], ["N", 0.6751, 0.4816, 0.6296], ["N", 0.1802, 0.3838, 0.7383], ["Al", 0.9959, 0.166, 0.9551], ["O", 0.5629, 0.7469, 0.8645], ["O", 0.4906, 0.4545, 0.7455], ["Al", 0.0922, 0.1402, 0.7917], ["O", 0.9168, 0.5412, 0.6727], ["O", 0.2805, 0.5691, 0.813], ["N", 0.8955, 0.185, 0.5765], ["Al", 0.1459, 0.9909, 0.5831], ["O", 0.0899, 0.991, 0.8893], ["Al", 0.8349, 0.0033, 0.5855], ["O", 0.9854, 0.9848, 0.5747], ["O", 0.6838, 0.8631, 0.5722], ["Ba", 0.0815, 0.7472, 0.7957], ["O", 0.9736, 0.9971, 0.966], ["Ba", 0.0947, 0.5669, 0.7249], ["Ba", 0.2688, 0.855, 0.8937], ["Al", 0.1813, 0.5085, 0.9529], ["O", 0.2687, 0.2865, 0.7849], ["O", 0.0451, 0.5251, 0.9672], ["Ba", 0.345, 0.0824, 0.7755], ["O", 0.5345, 0.1547, 0.6413], ["Ba", 0.2692, 0.221, 0.9149], ["Ba", 0.7487, 0.0833, 0.7374], ["Al", 0.7019, 0.1482, 0.9498], ["N", 0.7452, 0.1961, 0.9162], ["O", 0.3081, 0.6092, 0.682], ["N", 0.2582, 0.5573, 0.8694], ["N", 0.1731, 0.8443, 0.5762], ["Al", 0.4127, 0.8932, 0.7345], ["O", 0.8381, 0.2409, 0.6692], ["Al", 0.6008, 0.1648, 0.8943], ["Ba", 0.6909, 0.5506, 0.8736], ["Ba", 0.8239, 0.2526, 0.8451], ["O", 0.0704, 0.4411, 0.6217], ["O", 0.451, 0.487, 0.8949], ["O", 0.3249, 0.6883, 0.5752], ["Ba", 0.7061, 0.4057, 0.7488], ["O", 0.8375, 0.3484, 0.7177], ["Ba", 0.042, 0.9119, 0.7], ["Al", 0.8014, 0.3608, 0.6852], ["O", 0.0052, 0.5825, 0.8855], ["Al", 0.6253, 0.8947, 0.8868], ["O", 0.5546, 0.0073, 0.8761], ["O", 0.0149, 0.5036, 0.8342], ["Al", 0.204, 0.605, 0.8395], ["N", 0.8168, 0.0027, 0.8831], ["O", 0.9926, 0.132, 0.9219], ["O", 0.4541, 0.1292, 0.9142], ["Al", 0.311, 0.3327, 0.75], ["O", 0.2688, 0.1513, 0.5695], ["N", 0.838, 0.6672, 0.5806], ["Ba", 0.543, 0.5695, 0.9405], ["O", 0.3634, 0.265, 0.6499], ["O", 0.509, 0.0773, 0.7385], ["Al", 0.0157, 0.6446, 0.8533], ["Al", 0.8322, 0.8372, 0.9535], ["O", 0.8185, 0.68, 0.9649], ["O", 0.7824, 0.7156, 0.6721], ["Al", 0.0753, 0.1797, 0.7363], ["Ba", 0.1503, 0.2827, 0.6007], ["O", 0.2656, 0.9699, 0.6598], ["Ba", 0.4708, 0.1891, 0.5946], ["N", 0.3555, 0.6533, 0.9624], ["N", 0.8521, 0.1778, 0.9665], ["N", 0.325, 0.1559, 0.9603], ["Ba", 0.159, 0.6481, 0.6491], ["O", 0.9803, 0.1319, 0.7663], ["O", 0.4849, 0.9914, 0.5732], ["N", 0.7083, 0.3611, 0.578], ["O", 0.3639, 0.8618, 0.6194], ["N", 0.5177, 0.9945, 0.9592], ["Al", 0.495, 0.8192, 0.9471], ["Al", 0.4619, 0.1292, 0.9487], ["Ba", 0.9087, 0.8087, 0.6229], ["Ba", 0.4122, 0.1457, 0.7009], ["O", 0.8015, 0.9667, 0.619], ["O", 0.8902, 0.6848, 0.8436], ["Ba", 0.282, 0.3688, 0.8377], ["Al", 0.8789, 0.1685, 0.9014], ["O", 0.6407, 0.2743, 0.9613], ["Ba", 0.7622, 0.9766, 0.6686], ["O", 0.5226, 0.4942, 0.5785]]}, "definitions": "The barrier for holes is the channel's valence edge less the insulator's, and that for electrons is the insulator's conduction edge less the channel's. By our own rule, the glass's valence edge passes over one filled level for every 20 anions, which in oxides usually puts it 0.2 to 0.7 eV under the highest, and with nitrogen can put it further. Its conduction edge passes over up to as many empty levels that are spread over fewer than ten atoms.", "run_times": ["r²SCAN and HSE06 on the channel's crystal (4 atoms): 11 s on 16 vCPUs (Intel Xeon).", "melt, quench and vibrations of the glass with PET-MAD, 6 runs (108 atoms): 1,152 to 2,392 s each on 4 vCPUs (AMD EPYC, Intel Xeon).", "r²SCAN relaxation of the glass in the DFT code, 6 runs (108 atoms): 239 to 1,113 s each on 16 vCPUs (AMD EPYC, Intel Xeon).", "levels of the glass in the DFT code, once with HSE06 and twice with dielectric-dependent PBE0, 6 runs (108 atoms): 240 to 511 s each on 16 vCPUs (AMD EPYC, Intel Xeon).", "melt and quench of the insulator on the channel with PET-MAD, 10 runs (293 atoms): 1,005 to 2,079 s each on 16 vCPUs (AMD EPYC, Intel Xeon).", "r²SCAN relaxation of the stack in the DFT code, 10 runs (383 atoms): 418 to 1,424 s each on 16 vCPUs (AMD EPYC, Intel Xeon)."]}